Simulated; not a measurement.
{"formula": "Ca2GeO4", "space_group": "Pnma", "property": "core-level binding energy in X-ray photoemission", "of": {"line": "Ca 2p3/2"}, "method": {"name": "HSE06 without the valence electrons' spin–orbit coupling, with a core electron taken out of one atom in a supercell of 56 atoms, and the valence electrons relaxed (ΔSCF)", "program": "dft", "known_error": "In our tests without moments, this calculation in HSE06 missed 25 measured lines of B to Ti by 0.45 eV on average, mostly on the low side."}, "notes": ["The hole leaves the supercell charged. The DFT code adds 0.71 eV for its periodic images, with the electrons' permittivity of 2.9 to 3.1 that it gives in r²SCAN.", "Counted from the valence band's top, an energy tells as much of that top as of the atom's charge, and a spectrum that is counted from the Fermi level would lie higher.", "The sites of Ca are numbered as the structure lists them, and a value without a site is the mean over its atoms.", "The energies are the calculation's own, with no measured line to set their scale. In the supercell, the DFT code's search for a lower state of the electrons was off. Satellites, vibrations and surfaces are left out.", "The remaining notes are on the crystal's structure and ground state.", "The gap in r²SCAN is typically 20 to 30% too narrow, by our tests."], "caution": "The crystal's structure or ground state is in some doubt; see the notes after the results.", "values": {"binding_energy_from_the_valence_band_top_eV": 342.4, "binding_energy_from_the_valence_band_top_by_site_eV": {"Ca1": 342.36, "Ca2": 342.44}, "counted_from": "the valence band's top"}, "structure": {"cell": {"a": 11.388, "b": 6.778, "c": 5.238}, "sites": [["Ca", "4a", 0, 0, 0], ["Ca", "4c", 0.2204, 0.25, 0.4922], ["Ge", "4c", 0.4039, 0.25, 0.9303], ["O", "4c", 0.0461, 0.25, 0.7124], ["O", "4c", 0.4072, 0.25, 0.2634], ["O", "8d", 0.1637, 0.5438, 0.2837]], "relaxed_in": "r²SCAN", "starting_structure": "a measured one from the Crystallography Open Database"}, "ground_state": {"method": "r²SCAN", "program": "dft", "energy_above_hull_meV_per_atom": 0, "magnetic_order": "none"}, "notes_on_the_results": {"notes": ["The same calculation in plain r²SCAN gives a mean of 345.71 eV. Part of that difference is the core's own, and alike in all of the element's crystals.", "The remaining notes are on the crystal's structure and ground state.", "Learned potentials relaxed some other structures of this formula and put them higher, and DFT didn't calculate them, so one may still be lower."]}, "run_times": {"this_property": ["HSE06 single point (28 atoms, 16 k-points): 18 s on 16 vCPUs (AMD EPYC).", "r²SCAN DFPT permittivity and Born charges with their ground state (28 atoms, 24 k-points, further k-points of its own for the field's response): 15 s on 16 vCPUs (AMD EPYC).", "pydefect, image-charge correction: 1 s on 4 vCPUs (Intel Xeon).", "HSE06 ΔSCF core-level binding energy from a ground state and a spin-polarised core-hole run (56 atoms, 8 k-points): 12 min on 32 vCPUs (AMD EPYC).", "HSE06 ΔSCF core-level binding energy from a ground state and a spin-polarised core-hole run (56 atoms, 8 k-points): 22 min on 16 vCPUs (AMD EPYC).", "r²SCAN single point (28 atoms, 16 k-points): 22 s on 4 vCPUs (Intel Xeon).", "r²SCAN ΔSCF core-level binding energy from a ground state and a spin-polarised core-hole run, 2 runs (56 atoms, 8 k-points): 47 to 51 s each on 16 vCPUs (AMD EPYC).", "Together these used 13 vCPU-hours."]}}